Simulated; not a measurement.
{"formula": "Bi3O4Cl", "space_group": "C2/c", "property": "an insulator's gap by GW with its levels iterated, and r²SCAN's screening held", "method": {"name": "evGW₀, starting from the crystal as relaxed in r²SCAN", "program": "VASP 6.6.1; our DFT code", "as_run": ["evGW₀, by VASP on top of our DFT code's G₀W₀, on the structure that r²SCAN relaxed in our DFT code, without spin–orbit coupling or phonons. The levels in G are iterated, while the orbitals and the screening stay r²SCAN's."], "by_quantity": ["band gap, least direct gap: evGW₀"], "in_general": "The quasiparticle levels are put back into the Green's function until they reproduce themselves, while the orbitals and the screening stay r²SCAN's. That suits s and p semiconductors, and fails where r²SCAN's bands are poor. Spin–orbit coupling and phonons are left out. On nine simple solids it missed measured gaps, with phonons' effect removed, by 0.1 eV on average and 0.4 at worst. Our DFT code calculates the first step and VASP the further cycles. Our own scripts extrapolate the first step in plane waves and k-points, add the cycles' change, and interpolate onto denser bands."}, "notes": ["evGW₀, by VASP on top of our DFT code's G₀W₀, on the structure that r²SCAN relaxed in our DFT code, without spin–orbit coupling or phonons. The levels in G are iterated, while the orbitals and the screening stay r²SCAN's."], "values": {"band_gap_by_evGW₀_in_eV": 4.14, "least_direct_gap_by_evGW₀_in_eV": 4.23}, "structure": {"cell": {"a": 19.452, "b": 5.692, "c": 5.73, "beta": 105.69}, "sites": [["Bi", "4e", 0, 0.704, 0.25], ["Bi", "8f", 0.1455, 0.2051, 0.4365], ["O", "8f", 0.0648, 0.4312, 0.4829], ["O", "8f", 0.0927, 0.039, 0.1082], ["Cl", "4c", 0.25, 0.25, 0]], "relaxed_in": "r²SCAN", "starting_structure": "a measured one from the Crystallography Open Database"}, "notes_on_the_results": {"notes": ["Band gap by evGW₀: 4.14 eV, indirect, from the zone-boundary point k = (0.5, 0.5, 0) to the zone-boundary point k = (1, 0, 0). The least direct gap is 4.23 eV, at the zone-boundary point k = (1, 0, 0). Here k is in the reciprocal axes of the conventional cell.", "Between the two edge states r²SCAN gives a gap of 3.00 eV, one step of GW from it gives 4.01 and evGW₀ gives 4.14.", "One step keeps only the share Z of the correction, 0.77 at the top and 0.82 at the bottom, and iterating the levels restores part of the rest.", "Convergence: the first step is our DFT code's, extrapolated in its k-mesh and basis, with a remainder that is fitted to higher cutoffs in small cells. What the cycles add to it is VASP's, on 9 k-points with the screening cut off at 100 eV. The numerical error is about ±0.11 eV, its largest part from the first step's extrapolations.", "Spin–orbit coupling narrows r²SCAN's gap by 0.26 eV, which isn't included."], "on_the_method": {"caveats": ["The numerical error is about ±0.11 eV, its largest part from the first step's extrapolations."], "uncertainty_of_the_calculation": {"band gap": "0.11 eV"}}}, "run_times": {"this_calculation": ["Our DFT code, G₀W₀@r²SCAN quasiparticle energies with their ground state, 3 runs (16 atoms): from 16 s (4 k-points, 770 bands, 100 eV screening cutoff) to 32 s (4 k-points, 846 bands, 105 eV screening cutoff) on 4 vCPUs (AMD EPYC), summing to 72 s.", "Our DFT code, G₀W₀@r²SCAN quasiparticle energies with their ground state, 2 runs (16 atoms): 20 s (20 k-points, 770 bands, 100 eV screening cutoff) and 27 s (4 k-points, 1,570 bands, 165 eV screening cutoff) on 16 vCPUs (Intel Xeon).", "Our DFT code, G₀W₀@r²SCAN quasiparticle energies with their ground state (16 atoms, 4 k-points, 3,007 bands, 260 eV screening cutoff): 41 s on 60 vCPUs (AMD EPYC).", "Our DFT code, r²SCAN single point with band energies (16 atoms, 36 k-points, bands at 7 k-points): 5 s on 16 vCPUs (Intel Xeon).", "Our DFT code, r²SCAN single point with band energies (16 atoms, 36 k-points, bands at 1 k-point): 6 s on 4 vCPUs (AMD EPYC 9R45).", "Our DFT code, r²SCAN+SOC single point with band energies (16 atoms, 36 k-points, with a search for the band edges over many further k-points): 17 s on 16 vCPUs (Intel Xeon)."]}}